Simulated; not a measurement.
{"material": "amorphous Al₄₉Si₂₈B₂₃ oxynitride with 25% N", "family": "silicate glasses and oxynitrides", "design": {"base": "Al", "second": "B", "second_percent": 23, "third": "Si", "third_percent": 28, "fourth": null, "fourth_percent": 0, "nitrogen": 25}, "nominal_atomic_percent": {"Al": 19.94, "B": 9.36, "N": 14.83, "O": 44.48, "Si": 11.39}, "method": "One cell of this glass, which learned potentials quenched from the melt and DFT then relaxed. One cell's values scatter about the glass's. Springs kept the hot anions from pairing. So fast a quench leaves more disorder than a real glass has, and the composition may really crystallise or unmix. VASP then calculated the cells in r²SCAN+rVV10 at one k-point, without spin. A cell counts as relaxed if no force is over 0.15 eV/Å. A learned potential proposes how the ions follow a strain or a field, and directions in which it slides are pinned. That can leave one cell's modulus a fifth too high. The moduli are Voigt's averages, an upper bound. Neighbours are counted within 1.32 times the cation's usual distance to its three nearest anions, and their means are over the cations. The mean bond length averages each kind of bond's median. The formation energy is from the elements' crystals and molecules, whose runs had their own cutoff and k-meshes, with no correction. The electrons' responses are plain r²SCAN's. The spectrum is of independent electrons on a finer mesh, with the empty bands raised by HSE06's shift. Tauc's line is fitted where α is 30,000 to 200,000 per cm, and no gap is given where it ends well below the cells' lowest transitions. The index is at 633 nm, from ε∞ in a finite field, with that spectrum's dispersion.", "check_against_measurements": {"summary": "Against measurements on dense films and bulk glasses of oxides and oxynitrides, this method's mean error, and its root-mean-square error in a change, were: density 1% low and 5% (45 cases); Young's modulus 18% low and 21% (29 cases); index 1% high and 3% (34 cases); dielectric constant κ 3% low and 37% (76 cases); Tauc gap 13% low and 23% (31 cases, and 1 with no value). Over amorphous materials of all sorts, they were 1% high and 2% for 50 bond lengths, and 1% high and 13% for 53 coordination numbers. No formation energy or thermal conductivity was compared.", "properties": {"density": {"bar": "met", "least_change_taken_as_resolved": "12%"}, "Young's modulus": {"bar": "missed, with an error in a change of 21% (23% among films), against a bar of 11% and 64% for predicting no change", "least_change_taken_as_resolved": "26%"}, "refractive index": {"bar": "missed, with an error in a change of 4.1% among films, against a bar of 3.5% and 19% for predicting no change", "least_change_taken_as_resolved": "7%"}, "dielectric constant κ": {"bar": "missed, with an error in a change of 37% (45% among films), against a bar of 15% and 90% for predicting no change", "least_change_taken_as_resolved": "57%"}, "Tauc gap": {"bar": "missed, with an error in a change of 23%, against a bar of 9% and 39% for predicting no change", "least_change_taken_as_resolved": "26%"}, "mean bond length": {"bar": "missed, with an error in a change of 2.7% among films, against a bar of 2% and 22% for predicting no change", "least_change_taken_as_resolved": "4%"}, "mean coordination number": {"bar": "missed, with an error in a change of 13% (15% among films), against a bar of 10% and 69% for predicting no change", "least_change_taken_as_resolved": "17%"}}}, "caution": "Some of these results are doubtful; see the notes after them.", "atoms_in_the_cell": {"Al": 21, "B": 10, "N": 15, "O": 46, "Si": 11}, "density_g_per_cm3": 2.651, "youngs_modulus_gpa": 114.979, "mean_coordination": 4.095, "mean_bond_length_angstrom": 1.717, "formation_energy_ev_per_atom": -2.456, "bulk_modulus_gpa": 78.599, "shear_modulus_gpa": 45.765, "failures": [], "structure_from_the_learned_potential": {"cubic_cell_side_angstrom": 10.67, "positions_angstrom": {"Al": [[2.702, 8.764, 1.848], [9.848, 0.63, 10.179], [0.532, 1.883, 1.533], [9.92, 4.996, 5.639], [0.297, 6.428, 9.391], [9.518, 3.987, 10.649], [2.732, 5.406, 5.936], [4.692, 2.607, 5.425], [4.678, 10.511, 1.411], [4.325, 9.497, 3.826], [0.59, 4.007, 7.832], [9.863, 4.819, 2.497], [8.457, 6.804, 0.73], [9.651, 8.695, 9.228], [0.318, 8.395, 6.561], [6.052, 7.505, 2.104], [7.007, 9.381, 10.276], [2.648, 0.644, 10.396], [3.161, 10.594, 6.751], [2.285, 5.743, 2.387], [4.925, 7.767, 6.532]], "B": [[6.509, 7.731, 4.955], [9.179, 2.269, 6.737], [8.587, 6.998, 3.471], [8.997, 4.664, 7.942], [2.174, 7.406, 4.427], [1.357, 10.209, 8.292], [3.145, 3.08, 2.744], [7.177, 1.258, 6.322], [6.824, 0.128, 2.309], [9.269, 0.843, 2.452]], "N": [[3.307, 4.299, 2.015], [8.927, 5.798, 6.971], [2.728, 10.549, 8.718], [10.076, 7.487, 10.654], [6.424, 2.119, 5.379], [6.729, 7.468, 6.305], [3.866, 2.48, 3.835], [7.944, 0.686, 2.982], [9.67, 3.552, 7.01], [10.172, 4.813, 9.085], [8.598, 5.069, 1.135], [8.02, 1.681, 7.408], [5.691, 0.09, 3.241], [9.866, 0.586, 1.252], [9.084, 7.692, 2.383]], "O": [[6.972, 7.824, 0.591], [1.912, 5.84, 9.691], [9.297, 8.367, 6.234], [7.787, 4.148, 8.652], [4.241, 3.108, 9.06], [8.574, 10.036, 9.822], [9.771, 1.55, 5.729], [0.56, 6.107, 2.196], [4.258, 9.237, 7.287], [8.161, 7.89, 8.605], [5.22, 8.279, 4.773], [5.589, 3.516, 0.766], [1.868, 2.87, 8.009], [7.173, 7.441, 3.743], [4.448, 5.582, 10.512], [2.843, 7.021, 1.198], [9.151, 5.859, 4.04], [7.297, 0.02, 5.701], [1.196, 1.493, 10.597], [6.483, 1.923, 9.585], [3.457, 10.624, 4.997], [5.468, 9.663, 9.504], [2.489, 6.019, 4.182], [3.685, 6.633, 6.586], [0.973, 8.806, 1.874], [4.754, 8.724, 2.115], [3.794, 3.939, 6.411], [4.243, 1.336, 0.317], [10.495, 3.813, 4.283], [3.574, 7.798, 9.346], [2.857, 8.292, 3.658], [3.942, 1.595, 6.85], [2.08, 2.151, 2.48], [0.185, 10.248, 9.008], [10.257, 1.527, 3.235], [0.294, 7.782, 8.227], [5.539, 5.873, 2.203], [9.108, 2.287, 9.827], [10.599, 3.534, 1.383], [1.528, 1.553, 4.869], [3.259, 9.764, 0.407], [6.51, 10.494, 1.006], [1.225, 7.671, 5.303], [1.363, 9.901, 6.931], [3.156, 10.594, 2.667], [1.087, 5.055, 6.444]], "Si": [[10.594, 7.65, 1.638], [3.41, 2.911, 7.696], [3.194, 6.553, 10.283], [0.053, 2.197, 4.603], [6.825, 0.806, 4.315], [4.004, 9.302, 8.985], [7.781, 2.541, 8.843], [2.781, 1.12, 3.841], [4.77, 4.827, 1.268], [5.156, 2.509, 10.265], [8.275, 7.348, 7.05]]}}, "structure_relaxed_by_dft": {"cubic_cell_side_angstrom": 10.652, "positions_angstrom": {"Al": [[2.712, 8.748, 1.832], [9.843, 0.637, 10.167], [0.523, 1.878, 1.542], [9.898, 4.992, 5.626], [0.298, 6.421, 9.362], [9.509, 3.989, 10.637], [2.717, 5.4, 5.924], [4.706, 2.62, 5.415], [4.672, 10.489, 1.398], [4.31, 9.474, 3.812], [0.579, 4.004, 7.818], [9.854, 4.813, 2.507], [8.443, 6.792, 0.726], [9.626, 8.692, 9.205], [0.294, 8.393, 6.531], [6.044, 7.5, 2.105], [7.0, 9.374, 10.263], [2.633, 0.655, 10.385], [3.153, 10.58, 6.727], [2.286, 5.734, 2.38], [4.907, 7.76, 6.529]], "B": [[6.483, 7.713, 4.944], [9.161, 2.246, 6.728], [8.582, 7.004, 3.477], [8.967, 4.659, 7.93], [2.16, 7.397, 4.415], [1.356, 10.199, 8.273], [3.159, 3.078, 2.734], [7.176, 1.204, 6.353], [6.821, 0.126, 2.32], [9.263, 0.825, 2.464]], "N": [[3.304, 4.291, 1.99], [8.893, 5.783, 6.951], [2.722, 10.546, 8.7], [10.065, 7.485, 10.63], [6.422, 2.069, 5.41], [6.703, 7.442, 6.292], [3.876, 2.482, 3.825], [7.943, 0.681, 3.008], [9.651, 3.533, 6.992], [10.143, 4.812, 9.071], [8.593, 5.063, 1.145], [8.028, 1.645, 7.423], [5.696, 0.066, 3.261], [9.832, 0.585, 1.257], [9.079, 7.683, 2.381]], "O": [[6.966, 7.823, 0.598], [1.915, 5.838, 9.658], [9.255, 8.358, 6.199], [7.749, 4.133, 8.629], [4.235, 3.107, 9.04], [8.557, 10.033, 9.802], [9.726, 1.536, 5.698], [0.567, 6.108, 2.196], [4.256, 9.238, 7.275], [8.139, 7.88, 8.589], [5.191, 8.263, 4.765], [5.596, 3.51, 0.77], [1.851, 2.859, 8.0], [7.158, 7.443, 3.734], [4.464, 5.58, 10.483], [2.847, 7.008, 1.186], [9.147, 5.861, 4.045], [7.303, 10.609, 5.725], [1.166, 1.479, 10.576], [6.47, 1.907, 9.573], [3.441, 10.6, 4.976], [5.462, 9.667, 9.494], [2.484, 6.001, 4.175], [3.653, 6.64, 6.574], [0.982, 8.805, 1.856], [4.74, 8.707, 2.097], [3.775, 3.937, 6.398], [4.23, 1.341, 0.322], [10.465, 3.807, 4.265], [3.586, 7.789, 9.319], [2.844, 8.276, 3.638], [3.932, 1.591, 6.833], [2.082, 2.142, 2.473], [0.18, 10.23, 8.985], [10.278, 1.5, 3.233], [0.276, 7.77, 8.193], [5.537, 5.866, 2.212], [9.101, 2.296, 9.819], [10.595, 3.535, 1.388], [1.54, 1.572, 4.879], [3.252, 9.746, 0.383], [6.501, 10.481, 1.012], [1.197, 7.671, 5.271], [1.359, 9.884, 6.909], [3.164, 10.578, 2.647], [1.073, 5.05, 6.427]], "Si": [[10.582, 7.649, 1.629], [3.395, 2.906, 7.68], [3.201, 6.545, 10.257], [0.056, 2.191, 4.601], [6.831, 0.761, 4.342], [3.995, 9.305, 8.976], [7.771, 2.529, 8.838], [2.784, 1.124, 3.831], [4.774, 4.824, 1.264], [5.149, 2.509, 10.248], [8.247, 7.335, 7.032]]}}, "notes_on_the_results": {"known_limit": "Over the 6 cells of amorphous Al₄₉Si₂₈B₂₃ oxynitride with 25% N, 7 of the 57 B atoms have only two neighbours. The learned potential's fast quench often leaves such atoms, so boron's coordination here, and the properties that depend on it, needn't be a real glass's."}, "run_times": ["melt and quench on the learned potential PET-MAD-S 1.6 (with VASP's single points, to correct its pressure), 6 runs (98 to 103 atoms): 5,478 to 7,716 s each on 4 vCPUs (AMD EPYC).", "r²SCAN+rVV10 relaxation in VASP, 6 runs (98 to 103 atoms): 173 to 386 s each on 16 vCPUs (AMD EPYC, Intel Xeon).", "r²SCAN response to a field in VASP, 4 runs (98 to 103 atoms): 340 to 1,233 s each on 16 vCPUs (AMD EPYC, Intel Xeon).", "r²SCAN+rVV10 force constants in VASP, 4 runs (98 to 103 atoms): 364 to 541 s each on 16 vCPUs (AMD EPYC, Intel Xeon).", "r²SCAN+rVV10 elastic constants in VASP, 6 runs (98 to 103 atoms): 529 to 947 s each on 16 vCPUs (AMD EPYC, Intel Xeon).", "HSE06 levels in VASP, 4 runs (98 to 103 atoms): 75 to 105 s each on 16 vCPUs (AMD EPYC, Intel Xeon).", "r²SCAN optical spectrum in VASP, 4 runs (98 to 103 atoms): 328 to 623 s each on 16 vCPUs (AMD EPYC, Intel Xeon)."]}